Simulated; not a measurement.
{"formula": "PdBr2", "space_group": "C2/c", "property": "relaxed structure and formation energy", "method": {"name": "r²SCAN+rVV10", "program": "dft", "known_error": "On crystals of molecules or chains in our tests, it missed measured formation enthalpies by 0.07 eV per atom and volumes by 3% on average. Its competing phases and elements may have used any of our builds. Put on one zero, their energies agreed within 0.13 meV per atom in nine of ten, but about one magnetic run in fifty ended in another state."}, "notes": ["The hull is built from a list of measured and predicted phases of these elements, in the same method. Most of those were relaxed by a learned potential and then loosely by DFT, which in a few left the potential's cell as it was.", "In our tests the cohesive energies of 22 transition metals missed by 0.4 eV per atom on average, and a compound carries its elements' errors in proportion.", "A real form can lie above another if it is made at high pressure or temperature. DFT can also misrank two forms, as r²SCAN puts rutile above anatase, and hcp Co above bcc."], "caution": "Some of these results are doubtful; see the notes after them.", "structure": {"cell": {"a": 12.845, "b": 3.918, "c": 6.519, "beta": 101.43}, "sites": [["Pd", "4a", 0, 0, 0], ["Br", "8f", 0.1327, 0.188, 0.3019]], "relaxed_in": "r²SCAN+rVV10", "before_relaxation": {"source": "a measured one from the Crystallography Open Database", "space_group": "C2/c", "cell": {"a": 13.177, "b": 3.96, "c": 6.59, "beta": 107.07}, "sites": [["Pd", "4a", 0, 0, 0], ["Br", "8f", 0.135, 0.162, 0.3325]]}}, "values": {"formation_energy_eV_per_atom": -0.379, "energy_above_hull_meV_per_atom": 21, "cohesive_energy_eV_per_atom": 2.85, "band_gap_eV": 0.76, "gap_is_direct": false, "least_direct_gap_eV": 1.23, "density_g_per_cm3": 5.5, "volume_Å3_per_atom": 26.8, "magnetic_order": "none", "dimensions_of_bonding": 1, "is_polar": false, "nearest_neighbours_Å": {"Pd–Br": 2.45}, "neighbours": {"Pd": "4 Br at 2.45 Å [PdBr₄ square, angles 86 to 94°]", "Br": "2 Pd at 2.45 Å (84° apart)"}, "shortest_distances_of_other_pairs_Å": {"Pd–Pd": 3.26}, "lowest_mixture_of_other_formulas": [{"formula": "Pd3Br8", "space_group": "P4_32_12", "share_of_atoms": 0.733, "formation_energy_eV_per_atom": -0.371, "structure_is_by_analogy": true}, {"formula": "PdBr", "space_group": "R-3m", "share_of_atoms": 0.267, "formation_energy_eV_per_atom": -0.268, "structure_is_from": "Alexandria"}], "energy_above_that_mixture_meV_per_atom": -36}, "measured": ["Measured at an unlisted temperature: a = 13.177 Å, b = 3.960 Å, c = 6.590 Å and β = 107.07° (Brodersen et al., Zeitschrift für anorganische und allgemeine Chemie 348, 162, 1966; COD 1534319). The relaxed volume is 2.2% smaller. In the measured cell, the relaxed fractional coordinates put every atom within 0.22 Å of its measured place.", "Measured on PdBr2 (P21/c): cohesive energy 2.47 eV per atom (heats of formation).", "Measured on PdBr2 (amorphous): density 5.173 g/cm³ (288 K).", "Measured on PdBr2 (P21/c): density 5.17 g/cm³ (289 K).", "Measured on PdBr2 (P21/c): formation enthalpy -104.2 kJ/mol (298 K).", "Measured: volume 27.39 Å³/atom (diffraction)."], "notes_on_the_results": {"notes": ["DFT reaches this structure both by itself and after a learned potential has taken the relaxation's first steps. No distortion of lower symmetry was looked for, except any that an order of spins or orbitals brings, so the crystal may be unstable against one.", "Through its 4 Br, Pd shares edges with 2 Pd.", "The strongest bonds, judged by their lengths, form chains, and the shortest contact between those is Br–Br at 3.59 Å.", "The formation energy is relative to fcc Pd (ferromagnetic in r²SCAN+rVV10, unlike the real metal; the moments lower that metal by about 10 meV per Pd atom) and solid Br₂.", "The crystal lies 21 meV per atom above another structure of this formula, one built by analogy with a form of PdI₂, in space group P2_1/c. That structure has a formation energy of −0.400 eV per atom and 26.0 Å³ per atom, and is listed with 12 atoms in its primitive cell. On its own mesh of k-points, that structure's gap is 1.1 eV in r²SCAN+rVV10.", "No moments survive from a start with parallel spins.", "The band gap is indirect, from Γ to a point near k = (0.85, 0.02, −0.53). The least direct gap lies at a point near k = (0.72, 0.02, −0.45). Here k is in the reciprocal axes of the conventional cell.", "In our tests on compounds of Rh, Ir, Pd, Pt or Au with oxygen or a halogen, so narrow a gap in r²SCAN+rVV10 was typically 45 to 65% narrower than HSE06's, which may itself be too wide."]}, "run_times": {"relaxation_and_ground_state": ["r²SCAN+rVV10 single point, 4 runs (6 atoms): from 10 s to 13 s (both of those: 72 k-points, spin-polarised) on 4 vCPUs (AMD EPYC), summing to 47 s.", "r²SCAN+rVV10 relaxation, 3 runs (6 atoms, 72 k-points): from 10 s (4 steps) to 13 s (7 steps) on 4 vCPUs (AMD EPYC), summing to 35 s.", "r²SCAN+rVV10 relaxation, 2 runs (6 atoms, 2 steps): 5 s (240 k-points) and 6 s (128 k-points) on 16 vCPUs (AMD EPYC).", "r²SCAN+rVV10 single point with band energies (6 atoms, 128 k-points, bands at 226 k-points): 8 s on 16 vCPUs (AMD EPYC).", "r²SCAN+rVV10 single point with band energies, 2 runs (6 atoms, 128 k-points): 8 s (bands at 15 k-points) and 12 s (bands at 40 k-points) on 4 vCPUs (AMD EPYC).", "Together these used 12 vCPU-minutes."]}}